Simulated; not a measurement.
{"formula": "La4PtS7", "space_group": "C2/m", "property": "relaxed structure and formation energy", "method": {"name": "r²SCAN", "program": "dft", "known_error": "On compounds other than oxides and halides in our tests, it missed measured formation enthalpies by 0.06 eV per atom and volumes by 1.6% on average. Its competing phases and elements may have used any of our builds. Put on one zero, their energies agreed within 0.13 meV per atom in nine of ten, but about one magnetic run in fifty ended in another state."}, "notes": ["A learned potential took the relaxation's first steps, and DFT finished it. No distortion of lower symmetry was looked for, except any that an order of spins or orbitals brings, so the crystal may be unstable against one.", "The values with spin–orbit coupling rest on a further run, with no atom moved. All the others leave it out.", "The hull is built from a list of measured and predicted phases of these elements, in the same method. Most of those were relaxed by a learned potential and then loosely by DFT, which in a few left the potential's cell as it was.", "In our tests the cohesive energies of 22 transition metals missed by 0.4 eV per atom on average, and a compound carries its elements' errors in proportion.", "The states at the Fermi level are averaged over about 0.1 eV.", "A label such as La1 counts that element's sites, in the structure's order.", "The formation energy is relative to double hcp La, fcc Pt and orthorhombic S₈.", "Our list of phases has no other structure of this formula, so none was compared."], "structure": {"cell": {"a": 15.488, "b": 4.698, "c": 10.883, "beta": 130.85}, "sites": [["La", "4i", 0.2773, 0, 0.6727], ["La", "4i", 0.4112, 0, 0.2196], ["Pt", "2a", 0, 0, 0], ["S", "2b", 0, 0.5, 0], ["S", "4i", 0.0683, 0, 0.2669], ["S", "4i", 0.2198, 0, 0.8638], ["S", "4i", 0.3632, 0, 0.447]], "relaxed_in": "r²SCAN", "before_relaxation": {"source": "a calculated one from the Open Quantum Materials Database", "space_group": "C2/m", "cell": {"a": 15.515, "b": 4.705, "c": 10.874, "beta": 131.5}, "sites": [["La", "4i", 0.273, 0, 0.6705], ["La", "4i", 0.4127, 0, 0.2203], ["Pt", "2a", 0, 0, 0], ["S", "2b", 0, 0.5, 0], ["S", "4i", 0.0723, 0, 0.2719], ["S", "4i", 0.2174, 0, 0.8629], ["S", "4i", 0.3649, 0, 0.444]]}}, "values": {"formation_energy_eV_per_atom": -2.075, "energy_above_hull_meV_per_atom": 113, "cohesive_energy_eV_per_atom": 5.58, "band_gap_eV": 0.0, "states_at_fermi_level_per_eV_per_atom": 0.2, "unenhanced_sommerfeld_coefficient_mJ_per_K2_per_mol_of_atoms": 0.46, "density_g_per_cm3": 5.41, "volume_Å3_per_atom": 24.96, "magnetic_order": "none", "formation_energy_with_spin_orbit_eV_per_atom": -2.072, "band_gap_with_spin_orbit_eV": 0.0, "states_at_fermi_level_with_spin_orbit_per_eV_per_atom": 0.21, "dimensions_of_bonding": 3, "is_polar": false, "nearest_neighbours_Å": {"Pt–S": 2.35, "La–S": 2.75}, "neighbours": {"La1 and La2": "8 S at 2.75 to 3.47 Å [LaS₈ cube]", "Pt": "4 S at 2.35 Å [PtS₄ square]", "S1": "2 Pt at 2.35 Å (180° apart) and 4 La (2 at 2.92 and 2 at 3.45 Å)", "S2": "1 Pt at 2.35 Å and 5 La (2 at 3.10, 2 at 3.17 and 1 at 3.36 Å)", "S3": "4 La (1 at 2.75, 2 at 2.84 and 1 at 2.96 Å)", "S4": "5 La (4 at 2.87 to 3.02 and 1 at 3.47 Å)"}, "shortest_distances_of_other_pairs_Å": {"La–Pt": 3.75}, "lowest_mixture_of_other_formulas": [{"formula": "La2S3", "space_group": "Pnma", "share_of_atoms": 0.833, "formation_energy_eV_per_atom": -2.517, "structure_is_from": "the Materials Project"}, {"formula": "PtS", "space_group": "P4_2/mmc", "share_of_atoms": 0.167, "formation_energy_eV_per_atom": -0.546, "structure_is_from": "the Materials Project"}], "energy_above_that_mixture_meV_per_atom": 113}, "notes_on_the_results": {"notes": ["Through its 8 S, La1 shares faces with 3 La, edges with 7 La and 2 Pt, and corners with 4 La and 1 Pt. Through its 8 S, La2 shares a face with 1 La, edges with 10 La and 2 Pt, and corners with 4 La. Through its 4 S, Pt shares edges with 8 La, and corners with 2 La and 2 Pt (Pt–S–Pt 180°).", "No lower state came from starting with parallel spins. The first, coarse run had moments, which died in the relaxation."]}, "run_times": {"relaxation_and_ground_state": ["The learned potential PET-MAD, first guess at the structure, which DFT may not use (12 atoms): 10 s on 4 vCPUs (Intel Xeon).", "r²SCAN single point, 2 runs (12 atoms): 14 s (120 k-points, light settings) and 20 s (40 k-points, spin-polarised) on 4 vCPUs (AMD EPYC).", "r²SCAN single point, 3 runs (12 atoms): from 7 s (120 k-points, spin-polarised, light settings) to 14 s (375 k-points) on 16 vCPUs, summing to 30 s.", "r²SCAN relaxation, 2 runs (12 atoms, 144 k-points, spin-polarised, 7 steps): 36 to 37 s each on 16 vCPUs (AMD EPYC).", "r²SCAN single point with band energies (12 atoms, 160 k-points, bands at 225 k-points): 18 s on 16 vCPUs (AMD EPYC).", "r²SCAN single point with density of states (12 atoms, 72 k-points, 576-point k-mesh for the density of states): 11 s on 16 vCPUs (AMD EPYC).", "r²SCAN+SOC single point with density of states (12 atoms, 72 k-points, 576-point k-mesh for the density of states): 44 s on 16 vCPUs (AMD EPYC).", "Together these used 50 vCPU-minutes."]}}